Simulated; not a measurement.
{"formula": "FrNiAsO4", "space_group": "R-3", "property": "magnetic ground state among collinear orders", "method": {"name": "r²SCAN+U (U = 2.4 eV on Ni)", "program": "dft", "known_error": "On oxides and halides with a U in our tests, it told rightly whether a magnet has a net moment or is an antiferromagnet in 158 of 184, missed measured ordered moments by 0.3 μB on average, and gave an order to 10 of 11 that really have none."}, "notes": ["The moments are spins alone, and a site's is that within a sphere whose radius is about 0.4 of its atom's shortest bond.", "A label such as O2 counts that element's sites, in the structure's order.", "The values with spin–orbit coupling rest on a further run, with no atom moved and the spins started along c. All the others leave it out.", "Nearly all the compounds of Fr from which the hull is built are copies of like elements' compounds, so a missing competing phase is likelier than usual.", "In our tests on oxides of divalent Mn or Ni, the gap in r²SCAN with a U was mostly too narrow, by up to 1.8 eV."], "caution": "Some of these results are doubtful; see the notes after them.", "values": {"magnetic_order": "antiferromagnetic", "kind_of_order_is_decided_in_this_method": true, "net_moment_μB_per_formula_unit": 0.0, "site_moments_μB": {"Ni": [1.72, -1.72], "O2": [0.05, -0.05, 0.0]}, "with_spin_orbit": {"sizes_of_spin_moments_μB": {"Ni": 1.72}}, "without_it_on_the_same_k_points": {"sizes_of_spin_moments_μB": {"Ni": 1.72}}, "list_of_orders": [{"order": "the ground state's order (spins opposed in 1/3 of the Ni–Ni pairs at 2.93 Å and all at 10.75 Å)", "energy_meV_per_magnetic_atom": -4.7}, {"order": "spins opposed in 1/3 of the Ni–Ni pairs at 2.93 Å and none at 10.75 Å", "energy_meV_per_magnetic_atom": -4.7}, {"order": "spins opposed in all of the Ni–Ni pairs at 2.93 Å and none at 10.75 Å", "energy_meV_per_magnetic_atom": -2.9}, {"order": "spins opposed in all of the Ni–Ni pairs at 2.93 Å and all at 10.75 Å", "energy_meV_per_magnetic_atom": -2.9}, {"order": "parallel spins", "energy_meV_per_magnetic_atom": 0}]}, "structure": {"cell": {"a": 5.067, "c": 32.423}, "sites": [["Fr", "6c", 0, 0, 0.2116], ["Ni", "6c", 0, 0, 0.3343], ["As", "6c", 0, 0, 0.0524], ["O", "6c", 0, 0, 0.1041], ["O", "18f", 0.0042, 0.3246, 0.9637]], "relaxed_in": "r²SCAN+U (U = 2.4 eV on Ni)", "starting_structure": "a guess, made by putting other elements into another crystal's structure, with its cell estimated from like compounds, by learned potentials and a fit to DFT's volumes"}, "ground_state": {"method": "r²SCAN+U", "program": "dft", "energy_above_hull_meV_per_atom": 0}, "notes_on_the_results": {"notes": ["By their coarse meshes of k-points, the list's energies can be several meV off.", "Spins are opposed in 1/3 of the Ni–Ni pairs at 2.93 Å. The spins form (012) layers 1.4 to 2.8 Å apart, two up and two down.", "This is the lowest state found from nine collinear starts. The list's distances and energies, per Ni, are from rougher runs with fewer k-points, on the structure relaxed from parallel spins. With the full k-points, and relaxed only where that promised a gain, this state lies 4.7 meV per Ni below parallel spins. Relaxing this order promised next to no gain, so its structure is the one to which the parallel start relaxed. The list leaves out further states, from 0.0 up."]}}